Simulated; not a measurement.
{"formula": "Ca2NiPt4Si3", "space_group": "P-4m2", "property": "electric field gradients and quadrupole couplings", "method": {"name": "r²SCAN", "program": "our DFT code", "known_error": "These runs use our DFT code's usual PAW data, as the ground state did."}, "notes": ["The gradients are for atoms at rest. Vzz is the tensor's principal value of largest size. A coupling is the size of eQVzz/h, for the isotope's tabulated quadrupole moment Q (Stone, IAEA, INDC(NDS)-0833, 2021). A site's number counts its element's sites in the structure's order.", "Spin–orbit coupling is left out, which can move the gradients at and beside Pt. In our tests it moved some heavy elements' by next to nothing, and Bi's in Bi₂Se₃ by over half.", "The gradients are those of the magnetic state, whose order, uneven filling of the orbitals or slight distortion can give a site a gradient or an asymmetry that the structure's symmetry forbids. Where it makes a site's atoms differ, the largest is given. An NQR line leaves out the hyperfine field of that order, which would split it."], "caution": "Some of these results are doubtful; see the notes after them.", "values": {"sites": {"Ca": {"Vzz_1e21_V_per_m2": 1.18, "asymmetry": 0.22, "isotope": "43Ca", "quadrupole_coupling_size_MHz": 1.16, "highest_NQR_line_MHz": 0.248}, "Ni": {"Vzz_1e21_V_per_m2": -1.61, "asymmetry": 0.0, "isotope": "61Ni", "quadrupole_coupling_size_MHz": 6.3, "highest_NQR_line_MHz": 3.15}, "Pt1": {"Vzz_1e21_V_per_m2": 2.2, "asymmetry": 0.0, "Vzz_axis": "along c"}, "Pt2": {"Vzz_1e21_V_per_m2": 5.12, "asymmetry": 0.0, "Vzz_axis": "along c"}, "Pt3": {"Vzz_1e21_V_per_m2": 12.0, "asymmetry": 0.19, "Vzz_axis": "at right angles to c"}, "Si1": {"Vzz_1e21_V_per_m2": -1.18, "asymmetry": 0.0}, "Si2": {"Vzz_1e21_V_per_m2": -2.27, "asymmetry": 0.18}}}, "structure": {"cell": {"a": 4.139, "c": 10.023}, "sites": [["Ca", "2g", 0, 0.5, 0.2409], ["Ni", "1a", 0, 0, 0], ["Pt", "1c", 0.5, 0.5, 0.5], ["Pt", "1d", 0, 0, 0.5], ["Pt", "2g", 0, 0.5, 0.8658], ["Si", "1b", 0.5, 0.5, 0], ["Si", "2g", 0, 0.5, 0.6326]], "relaxed_in": "r²SCAN", "starting_structure": "a calculated one from the Alexandria database"}, "ground_state": {"method": "r²SCAN", "program": "our DFT code", "energy_above_hull_meV_per_atom": 76, "magnetic_order": "ferromagnetic", "kind_of_order_is_decided_in_this_method": false}, "notes_on_the_results": {"notes": ["At Pt1, a coarser mesh of k-points changes the gradient by 7%.", "By Löwdin's projections in our DFT code, Pt1's d orbitals hold 8.99 electrons, and dxy + dx²−y² − (dxz + dyz)/2 − dz² is −0.08, with z along the axis of Vzz; Pt2's d orbitals hold 9.00 electrons, and dxy + dx²−y² − (dxz + dyz)/2 − dz² is −0.06, with z along the axis of Vzz; Pt3's d orbitals hold 9.02 electrons, and dxy + dx²−y² − (dxz + dyz)/2 − dz² is −0.12, with z along the axis of Vzz. These counts move charge from anions to cations, so they compare only between sites with like neighbours, and to about 0.03 electron. A positive imbalance makes Vzz more positive, but uneven p orbitals, which aren't counted, often outweigh it.", "The gradient at Pt1, Pt2 and Pt3 is what is left of large parts that cancel.", "The gradient at Ni is less sure than the known error says. In our repeats of gradients over 0.3 × 10²¹ V/m² that passed our other checks, our DFT code's and VASP's sizes differed by over a quarter at 17 of 48 sites of Ni, against 4% of the sites of most other elements.", "At Ca, Ni, Si1 and Si2, a coarser mesh of k-points may change the gradient by up to a quarter, or by 0.04 × 10²¹ V/m² where it is small.", "We haven't compared a gradient at Pt1, Pt2 and Pt3 with measurement, so the known error doesn't cover it.", "The remaining notes are on the crystal's structure and ground state.", "The magnetic order is undecided, since the lowest states are too close to rank with confidence. DFT often gives a metal weak moments that the real one lacks, so this one's may not be real."]}, "run_times": {"this_property": ["Our DFT code, r²SCAN single point with electric field gradients (10 atoms, 2,312 k-points, spin-polarised): 2.6 min on 16 vCPUs (Intel Xeon).", "Our DFT code, r²SCAN single point with electric field gradients on a coarser k-mesh as a check (10 atoms, 1,152 k-points, spin-polarised): 4.3 min on 4 vCPUs (Intel Xeon).", "Our DFT code, r²SCAN single point (10 atoms, 576 k-points, spin-polarised): 53 s on 16 vCPUs (AMD EPYC).", "Together these used 73 vCPU-minutes."]}}